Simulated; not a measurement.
{"formula": "SrScInCl6", "space_group": "P-31c", "property": "refractive index and optical absorption", "method": {"name": "r²SCAN+rVV10 by independent particles, moved to HSE06's gap, without excitons, local fields, phonons or spin–orbit coupling", "program": "dft", "known_error": "In our tests on 54 crystals with direct gaps over 1.2 eV, it missed the refractive index measured below the gap by 3% on average, while Abbe numbers were about a quarter too high, and absorption near the edge was often only half the measured."}, "notes": ["The onsets share the error of HSE06's gap. In our tests on 31 oxides and halides of Zn, Cd, Ga, In, Ge, Sn or Sb, HSE06's gap was nearly always narrower than the measured one, by 0.55 eV on average.", "The remaining notes are on the crystal's structure and ground state.", "The gap of a halide in r²SCAN+rVV10 is typically 25 to 35% too narrow, by our tests."], "values": {"refractive_index_at_long_wavelengths": 1.82, "electronic_permittivity": 3.3, "refractive_index_at_589_nm": 1.87, "refractive_index_at_589_nm_by_polarisation": {"across c": 1.88, "along c": 1.86}, "birefringence_at_long_wavelengths": 0.017, "birefringence_at_589_nm": 0.016, "abbe_number": 19, "onset_of_direct_absorption_at_1_per_μm_eV": 3.83, "onset_above_band_gap_eV": 0.24, "onset_of_direct_absorption_at_10_per_μm_eV": 4.0, "direct_absorption_at_589_nm_per_μm": 0, "efficiency_of_an_ideal_solar_cell_0.5_μm_thick_by_direct_absorption_percent": 0.2}, "structure": {"cell": {"a": 7.141, "c": 12.386}, "sites": [["Sr", "2c", "1/3", "2/3", 0.25], ["Sc", "2d", "2/3", "1/3", 0.25], ["In", "2b", 0, 0, 0], ["Cl", "12i", 0.0406, 0.3907, 0.6329]], "relaxed_in": "r²SCAN+rVV10", "starting_structure": "a calculated one from the Alexandria database"}, "ground_state": {"method": "r²SCAN+rVV10", "program": "dft", "energy_above_hull_meV_per_atom": 48, "magnetic_order": "none"}, "notes_on_the_results": {"notes": ["Every transition is moved up by 0.90 eV, which makes the least direct gap 3.75 eV, as in HSE06. The band gap in HSE06 is 3.60 eV, and without phonons nothing is absorbed between the two.", "The transition across r²SCAN+rVV10's least direct gap, at Γ, is weak: its Kane energy 2|p|²/m is 0.33 eV, as a mean over polarisations (0.50 across c and 0.00 along c). That is summed over the 2 transitions within about 0.03 eV of the lowest. The first transition at that point whose mean Kane energy is 1 eV or more lies 1.30 eV higher.", "Some polarisation reaches 1 per μm at 3.80 eV, and at 3.88 eV all of them do, a spread of 0.08 eV. By axis, it is first reached at 3.80 eV across c and 3.88 eV along c.", "Up to 11 eV, the mean ε₂, smoothed by 0.1 eV, has peaks of 2.9 at 4.1 eV, 5.5 at 6.1 eV, 3.2 at 7.4 eV and 3.7 at 8.4 eV."]}, "run_times": {"this_property": ["HSE06 single point with band energies (18 atoms, 32 k-points, bands at 1 k-point): 38 s on 16 vCPUs (Intel Xeon).", "r²SCAN+rVV10 single point with independent-particle optics (18 atoms, 48 k-points, 192 bands, k·p interpolation between the k-points): 62 s on 4 vCPUs (AMD EPYC).", "r²SCAN+rVV10 single point with independent-particle optics (18 atoms, 48 k-points, 1 k-point for the optics, 60 empty bands): 27 s on 4 vCPUs (AMD EPYC).", "Together these used 16 vCPU-minutes."]}}